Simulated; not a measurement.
{"formula": "CaGeSiO5", "space_group": "C2/c", "property": "point defect", "of": {"defect": "Al on Si's site"}, "method": {"name": "HSE06 supercell at one k-point, with the atoms held where r²SCAN left them after a search in PBEsol, and corrected for its size", "program": "VASP 6.6.1, with our DFT code for the band gap and the permittivities, and pydefect 0.10.1 for the correction", "known_error": "Only two deep acceptors' levels were checked, which were 0.06 and 0.13 eV deeper than measured; it binds localised holes less deeply than our study in r²SCAN, by up to 2 eV in the widest gaps."}, "notes": ["Charges from +3 to −1 were calculated, in a supercell of 80 atoms whose images lie 9.6 Å apart. There, at one mean-value k-point, away from Γ, VASP relaxed 16 defect structures with PBEsol, and then, with r²SCAN, the best at each charge that the defect held. A relaxation stops, often at its first step in the second functional, once it is predicted to gain under 4 meV more in the first or 8 meV in the second, and that gain is counted. One that runs out of steps may have up to 50 meV left. The size correction (after Kumagai and Oba) uses a static permittivity of 9.5 to 11.9 by axis.", "This Al has no valence electron left to give once the defect's charge is −1, so at +1 the further holes are on the host's atoms. Only the nearest neighbours are listed, so longer bonds may be left out.", "The remaining notes are on the crystal's structure and ground state.", "The gap in r²SCAN is typically 20 to 30% too narrow, by our tests."], "caution": "Some of these results are doubtful; see the notes after them.", "values": {"host_band_gap_eV": 5.72, "stable_charges": [1, 0, -1], "further_charges_may_be_stable": true, "transition_levels": [{"charges": "+1/0", "above_valence_band_eV": 0.5, "below_conduction_band_eV": 5.22}, {"charges": "0/-1", "above_valence_band_eV": 0.83, "below_conduction_band_eV": 4.89}]}, "structure": {"cell": {"a": 6.483, "b": 8.606, "c": 6.767, "beta": 113.52}, "sites": [["Ca", "4e", 0, 0.3326, 0.25], ["Ge", "4a", 0, 0, 0], ["Si", "4e", 0, 0.6843, 0.25], ["O", "4e", 0, 0.0714, 0.25], ["O", "8f", 0.1014, 0.2063, 0.6121], ["O", "8f", 0.1887, 0.433, 0.9148]], "relaxed_in": "r²SCAN", "starting_structure": "a calculated one from the Open Quantum Materials Database"}, "ground_state": {"method": "r²SCAN", "program": "our DFT code", "energy_above_hull_meV_per_atom": 0, "magnetic_order": "none"}, "notes_on_the_results": {"notes": ["VASP then ran HSE06 on three of the defect's structures and on the perfect cell, with the atoms held. Those are the states that were stable in r²SCAN or might become so, and the hybrid hasn't tested any other charge. The valence-band top is the perfect cell's highest level, moved by r²SCAN's step from its k-point to the true top, and the gap of 5.7 eV is HSE06's by our DFT code.", "As the Fermi level rises through the gap, the defect's charge goes from +1 to 0, then −1. (+1/0) lies 0.50 eV above the valence-band top and 5.22 eV below the conduction-band bottom. (0/−1) lies 0.83 eV above the valence-band top and 4.89 eV below the conduction-band bottom.", "Counting from the valence-band top, the study from r²SCAN's energies, in the same gap, has (0/−1) at 1.41 eV. That study's energy at a charge of 0 isn't plain r²SCAN's, whose self-interaction tends to spread a carrier. The trapped hole's energy is taken from its orbital, as calculated in the same structure without that carrier.", "At a charge of −1, it has 4 O at 1.74 Å, where Si had 4 O at 1.64 Å. At a charge of 0, with one unpaired electron and 86% of the atoms' spin on two O, it has 4 O at 1.73 to 1.78 Å, where Si had 4 O at 1.64 Å. At a charge of +1, it has 5 O at 1.72 to 1.95 Å, where Si had 4 O at 1.64 Å, and lies 0.8 Å off the site, and one O atom has moved 1.3 Å off its site, and two O have formed a bond of 1.52 Å.", "With self-interaction taken out, the study in r²SCAN traps a hole 1.41 eV from the valence-band top, at a charge of 0. Methods can differ by half an eV or more on such a carrier, even on one structure.", "No starting structure put a second hole into the first one's distortion, so a state with two may lie lower than any here, which would deepen its level or add one.", "In the study in r²SCAN, the last hole at a charge of +1 is bound hardly more deeply, if at all, than one that traps itself in the perfect crystal, which gains 0.95 eV with its self-interaction avoided. So it may belong or pass to the host, and that charge may not be stable. HSE06 often makes so wide a gap too narrow, by a few tenths of an eV or, in the widest, by over 2 eV, so levels may lie further from one edge or both than is given, and one just inside the true gap may be missed."]}, "run_times": {"this_property": ["Our DFT code, r²SCAN single point (16 atoms, 63 k-points): 8 s on 4 vCPUs (AMD EPYC).", "Our DFT code, HSE06 single point with band energies (16 atoms, 30 k-points, bands at 1 k-point): 46 s on 16 vCPUs (AMD EPYC).", "Our DFT code, r²SCAN single point with band energies (16 atoms, 135 k-points, bands at 4 k-points): 15 s on 4 vCPUs (AMD EPYC).", "Our DFT code, r²SCAN DFPT Γ-point phonons, permittivity and Born charges with their ground state (16 atoms, 63 k-points, further k-points of its own for the field's response): 18 s on 16 vCPUs (AMD EPYC).", "pydefect, finite-size charge corrections, 23 runs: 2 to 3 s each on 4 vCPUs (AMD EPYC), summing to 52 s.", "Its runs, timed or not, include those on the perfect crystal, and the semilocal search for the defect's structures."]}}